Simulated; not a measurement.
{"material": "amorphous Zr₁O₁.₇₁N₀.₁₉ on monolayer WSe₂", "family": "amorphous insulators on monolayer channels", "design": {"channel": "WSe2", "host": "Zr", "guest": null, "share": 0.4, "nitrogen": 0.1}, "what": "one periodic stack of amorphous Zr₁O₁.₇₁N₀.₁₉ and monolayer WSe₂, with two interfaces", "formula": "W12Zr41H8N8O74Se24", "method": "A stack is periodic, with one perfect trigonal prismatic sheet of 12 formula units between the two faces of a film of the insulator. The film was melted and quenched alone by the learned potential PET-MAD, with every mass set to 25 u, and four hydrogens on each face, which extra anions balance (two H₂O in an oxide). Restraints kept it within 21 Å, the anions apart, and each hydrogen on an anion near its face. That potential, with D3's dispersion, laid the sheet on the film and set the stack's height. Then r²SCAN+rVV10 relaxed its atoms for up to about eight steps at Γ, and r²SCAN at one other k-point lined up the sheet and the film's middle by the potentials at their atoms. The insulator's edges are medians over 6 cells of the glass alone, which PET-MAD quenched and r²SCAN relaxed. They are from PBE0 with 1/ε∞ of exact exchange, in one snapshot of PET-MAD's zero-point and 300 K vibrations. The sheet is cut from the 2H crystal, as r²SCAN+rVV10 relaxes that. Its edges are the free sheet's in HSE06, each moved as spin–orbit coupling moves r²SCAN's. The code is our DFT code, but for the crystal, the spin–orbit shifts and the glass's ε∞, which are VASP's.", "check_against_measurements": {"summary": "This method failed its check, against 20 barriers for holes by photoemission on MoS₂ and WS₂ of one or more layers. A change of insulator was 1.31 eV off (root mean square), where 0.5 was allowed and predicting no change gives 1.28. The values were 1.0 eV off, and the worst, one each of TiO₂ and ZnO, 2.5 eV. Three changes of channel on silica were 0.95 eV off, against 0.57. Six conduction edges by internal photoemission were from 0.4 eV too low to 1.4 eV too high. These figures are from before hydrogen was tethered to the anions in the melt. The channel's gap, which the barrier for electrons subtracts, is unchecked, as are the density, the permittivity and the bonds.", "properties": {}}, "caveats": ["The barriers rest on the dipoles of the film's faces, which the potential and the assumed amount of hydrogen set, and the standard errors leave that out. The potential feels no long-range field, and nothing keeps a film unpolarised. So a stack's barriers are for the film's middle, between faces whose own can differ by 2 eV. An insulator that is grown on a sheet may meet it quite differently, and its screening of the sheet's gap isn't included.", "A stack has a gap if r²SCAN gives it over 0.3 eV at its one k-point. The others are averaged in, and the mean is unsound if they are the majority.", "By our own rule, a cell is partly crystallised if its cations' strongest Bragg peak is over half a perfect crystal's. Glassy ones have 0.15 to 0.4 of it, and some lie between.", "The hybrid's gaps of these glasses can miss those of real films by about 2 eV either way. Silica's is 9.9 eV against a measured 8.9 (Afanas'ev and Stesmans, 2000).", "The quick quench leaves defects in some films, such as molecules of water, or silicon with under four anions."], "this_stack": {"electron_barrier_ev": 0.804, "hole_barrier_ev": 2.171, "r2scan_gap_at_one_k_point_ev": 2.295}, "mean_of_all_stacks": {"electron_barrier_ev": 0.784, "hole_barrier_ev": 2.19, "percent_with_a_gap": 100.0}, "partly_crystallised": false, "strongest_bragg_peak_of_the_cations": 0.351, "closest_pair_across_without_hydrogen": {"atoms": "Se–O", "angstrom": 3.26}, "hydrogens_on_no_anion": 0, "oxygens_with_two_or_more_hydrogens": 0, "quench_ps": 13.8, "structure_from_learned_potential": {"lattice_angstrom": [[11.424, 0.0, 0.0], [-5.712, 9.894, 0.0], [0.0, 0.0, 25.431]], "sites_fractional": [["W", 0.1625, 0.6785, 0.0619], ["Se", 0.8278, 0.3452, 0.9957], ["Se", 0.8285, 0.3435, 0.1266], ["W", 0.3284, 0.0112, 0.0621], ["Se", 0.9945, 0.6797, 0.9987], ["Se", 0.9949, 0.6771, 0.1277], ["W", 0.1616, 0.1775, 0.0617], ["Se", 0.829, 0.8443, 0.9969], ["Se", 0.827, 0.8446, 0.1279], ["W", 0.328, 0.5106, 0.061], ["Se", 0.9949, 0.1767, 0.9958], ["Se", 0.9951, 0.1785, 0.1269], ["W", 0.4954, 0.8449, 0.0618], ["Se", 0.1615, 0.5122, 0.9957], ["Se", 0.1608, 0.51, 0.1256], ["W", 0.4945, 0.3441, 0.0615], ["Se", 0.1612, 0.0102, 0.9967], ["Se", 0.1629, 0.0128, 0.128], ["W", 0.6616, 0.6776, 0.0621], ["Se", 0.328, 0.3436, 0.9958], ["Se", 0.3281, 0.3449, 0.1269], ["W", 0.8284, 0.0111, 0.0619], ["Se", 0.4958, 0.6782, 0.9964], ["Se", 0.4936, 0.6769, 0.1269], ["W", 0.6618, 0.1776, 0.0614], ["Se", 0.3285, 0.8447, 0.9964], ["Se", 0.3288, 0.8444, 0.1273], ["W", 0.8269, 0.51, 0.0622], ["Se", 0.4947, 0.1772, 0.9962], ["Se", 0.4957, 0.1783, 0.1271], ["W", 0.9951, 0.8464, 0.0632], ["Se", 0.662, 0.5112, 0.9965], ["Se", 0.6603, 0.51, 0.1272], ["W", 0.9941, 0.3436, 0.0607], ["Se", 0.6621, 0.0109, 0.9961], ["Se", 0.6618, 0.0115, 0.1272], ["Zr", 0.5765, 0.1145, 0.4288], ["O", 0.3358, 0.8231, 0.2937], ["N", 0.3983, 0.0757, 0.7478], ["Zr", 0.9039, 0.2113, 0.6037], ["Zr", 0.2137, 0.0719, 0.7546], ["O", 0.9674, 0.9975, 0.4795], ["Zr", 0.7693, 0.4218, 0.6377], ["Zr", 0.1149, 0.1069, 0.6401], ["O", 0.4147, 0.96, 0.3794], ["O", 0.6701, 0.1549, 0.5016], ["Zr", 0.093, 0.2089, 0.4908], ["O", 0.6721, 0.085, 0.8188], ["Zr", 0.7562, 0.2291, 0.7637], ["O", 0.8098, 0.5606, 0.3668], ["O", 0.7668, 0.5907, 0.2508], ["O", 0.2865, 0.1861, 0.6919], ["Zr", 0.4179, 0.3244, 0.5421], ["O", 0.7859, 0.3748, 0.8114], ["N", 0.9641, 0.3265, 0.7568], ["O", 0.9358, 0.2248, 0.3232], ["O", 0.028, 0.7971, 0.3561], ["O", 0.2279, 0.0484, 0.3627], ["O", 0.4337, 0.5243, 0.6628], ["O", 0.4186, 0.0006, 0.4828], ["Zr", 0.5547, 0.7182, 0.5243], ["O", 0.5375, 0.7746, 0.8633], ["O", 0.6763, 0.2562, 0.6947], ["O", 0.2181, 0.4819, 0.7064], ["O", 0.5762, 0.3873, 0.4882], ["O", 0.0802, 0.2691, 0.6471], ["O", 0.8441, 0.3647, 0.255], ["O", 0.1437, 0.8823, 0.7206], ["O", 0.8324, 0.906, 0.3877], ["O", 0.4975, 0.2234, 0.5845], ["O", 0.0319, 0.0395, 0.714], ["Zr", 0.2615, 0.4219, 0.6227], ["Zr", 0.5244, 0.8993, 0.3352], ["O", 0.6855, 0.9927, 0.7176], ["O", 0.7833, 0.4098, 0.5562], ["Zr", 0.337, 0.8854, 0.7175], ["O", 0.7941, 0.9068, 0.7939], ["O", 0.0007, 0.6085, 0.885], ["O", 0.9208, 0.3695, 0.6426], ["O", 0.2546, 0.3901, 0.5397], ["Zr", 0.6393, 0.6127, 0.6523], ["O", 0.6896, 0.0781, 0.3724], ["O", 0.6159, 0.7292, 0.7146], ["Zr", 0.9829, 0.4828, 0.8301], ["Zr", 0.2842, 0.7684, 0.6017], ["N", 0.0435, 0.921, 0.6046], ["O", 0.991, 0.332, 0.5364], ["Zr", 0.0963, 0.8337, 0.5355], ["O", 0.0076, 0.1214, 0.5646], ["O", 0.6932, 0.1069, 0.6009], ["O", 0.0744, 0.6798, 0.2698], ["O", 0.6448, 0.6548, 0.4775], ["O", 0.2861, 0.9376, 0.5676], ["Zr", 0.7613, 0.2006, 0.3014], ["Zr", 0.1845, 0.52, 0.5078], ["O", 0.09, 0.6042, 0.773], ["Zr", 0.4742, 0.1866, 0.6787], ["O", 0.6277, 0.0177, 0.2746], ["Zr", 0.3799, 0.5456, 0.4029], ["Zr", 0.9893, 0.6311, 0.4101], ["Zr", 0.2257, 0.8803, 0.3408], ["O", 0.2771, 0.2005, 0.4851], ["O", 0.0278, 0.4828, 0.4506], ["O", 0.4831, 0.2141, 0.4069], ["Zr", 0.3128, 0.2305, 0.4051], ["O", 0.2865, 0.2555, 0.6039], ["Zr", 0.0212, 0.9522, 0.4048], ["O", 0.2359, 0.5705, 0.5881], ["O", 0.6618, 0.7769, 0.601], ["O", 0.2083, 0.5238, 0.2434], ["O", 0.4796, 0.8553, 0.564], ["Zr", 0.0458, 0.4985, 0.7061], ["O", 0.4353, 0.6967, 0.3479], ["Zr", 0.1527, 0.3528, 0.7871], ["Zr", 0.8282, 0.9172, 0.7191], ["O", 0.5951, 0.4158, 0.6663], ["Zr", 0.8691, 0.9123, 0.565], ["Zr", 0.7759, 0.9916, 0.4407], ["O", 0.4273, 0.8044, 0.7652], ["N", 0.4447, 0.9952, 0.65], ["N", 0.1813, 0.1935, 0.8079], ["O", 0.8841, 0.7628, 0.5288], ["O", 0.2087, 0.7277, 0.3915], ["O", 0.0145, 0.5182, 0.3452], ["O", 0.8414, 0.0083, 0.6377], ["O", 0.7414, 0.3094, 0.4196], ["Zr", 0.6179, 0.9013, 0.8034], ["Zr", 0.2109, 0.61, 0.3092], ["O", 0.9075, 0.199, 0.4499], ["Zr", 0.0112, 0.7603, 0.6606], ["O", 0.5633, 0.8973, 0.4342], ["O", 0.1038, 0.4059, 0.8511], ["O", 0.8385, 0.7598, 0.6869], ["Zr", 0.6405, 0.4203, 0.4087], ["Zr", 0.355, 0.8148, 0.4523], ["O", 0.1803, 0.7135, 0.6737], ["O", 0.6609, 0.3205, 0.3248], ["O", 0.2081, 0.7198, 0.5099], ["Zr", 0.7311, 0.5658, 0.5274], ["O", 0.7833, 0.6015, 0.6074], ["O", 0.3596, 0.5226, 0.7933], ["Zr", 0.414, 0.6397, 0.7235], ["N", 0.1015, 0.1679, 0.4026], ["O", 0.0632, 0.6963, 0.5898], ["O", 0.7231, 0.9119, 0.5144], ["O", 0.8349, 0.5385, 0.4658], ["O", 0.5357, 0.5269, 0.5658], ["Zr", 0.0407, 0.3159, 0.3865], ["O", 0.2175, 0.4617, 0.3519], ["O", 0.9053, 0.5606, 0.6878], ["N", 0.3807, 0.6479, 0.4743], ["N", 0.4597, 0.4283, 0.3892], ["Zr", 0.8409, 0.3503, 0.4904], ["Zr", 0.8668, 0.5256, 0.2924], ["O", 0.42, 0.7626, 0.6624], ["Zr", 0.6106, 0.9283, 0.6425], ["Zr", 0.5047, 0.0583, 0.5589], ["O", 0.2002, 0.3964, 0.4477], ["O", 0.0722, 0.826, 0.4533], ["H", 0.5933, 0.3095, 0.2994], ["H", 0.7236, 0.6437, 0.2476], ["H", 0.149, 0.433, 0.2315], ["H", 0.0937, 0.7052, 0.2332], ["H", 0.0201, 0.6865, 0.9054], ["H", 0.3944, 0.5696, 0.8264], ["H", 0.1815, 0.188, 0.8481], ["H", 0.5413, 0.7575, 0.9001]]}, "structure_after_r2scan": {"lattice_angstrom": [[11.424, 0.0, 0.0], [-5.712, 9.894, 0.0], [0.0, 0.0, 25.431]], "sites_fractional": [["W", 0.1313, 0.7251, 0.0642], ["Se", 0.7973, 0.3919, 0.9984], ["Se", 0.7973, 0.3926, 0.1301], ["W", 0.2974, 0.0587, 0.0646], ["Se", 0.9642, 0.7262, 0.9992], ["Se", 0.9641, 0.7254, 0.1297], ["W", 0.1305, 0.2253, 0.0645], ["Se", 0.797, 0.8923, 0.9989], ["Se", 0.7975, 0.8924, 0.1305], ["W", 0.2967, 0.5584, 0.0651], ["Se", 0.9638, 0.2255, 0.9988], ["Se", 0.9639, 0.226, 0.1302], ["W", 0.4644, 0.8926, 0.065], ["Se", 0.1314, 0.5585, 0.9987], ["Se", 0.1294, 0.5586, 0.1304], ["W", 0.4643, 0.3922, 0.0646], ["Se", 0.131, 0.0591, 0.9988], ["Se", 0.1306, 0.0588, 0.1302], ["W", 0.631, 0.7255, 0.0648], ["Se", 0.2974, 0.3925, 0.999], ["Se", 0.2971, 0.3912, 0.1302], ["W", 0.7972, 0.0588, 0.0647], ["Se", 0.4636, 0.7252, 0.9997], ["Se", 0.4642, 0.7255, 0.1307], ["W", 0.6313, 0.2257, 0.0644], ["Se", 0.2981, 0.8923, 0.9989], ["Se", 0.297, 0.8919, 0.1304], ["W", 0.7968, 0.5581, 0.0643], ["Se", 0.4641, 0.2255, 0.9989], ["Se", 0.4646, 0.2254, 0.1302], ["W", 0.964, 0.8929, 0.0645], ["Se", 0.6303, 0.5588, 0.9988], ["Se", 0.6312, 0.5587, 0.1303], ["W", 0.9638, 0.3925, 0.0643], ["Se", 0.6307, 0.0584, 0.9989], ["Se", 0.6312, 0.0597, 0.1305], ["Zr", 0.5837, 0.1019, 0.4274], ["O", 0.3517, 0.8118, 0.2937], ["N", 0.4031, 0.0622, 0.7471], ["Zr", 0.9088, 0.1983, 0.6037], ["Zr", 0.2206, 0.0616, 0.7539], ["O", 0.9737, 0.9836, 0.4792], ["Zr", 0.7751, 0.4093, 0.6381], ["Zr", 0.1177, 0.0931, 0.6391], ["O", 0.4197, 0.946, 0.3788], ["O", 0.6788, 0.1412, 0.5012], ["Zr", 0.1043, 0.1957, 0.4881], ["O", 0.684, 0.0774, 0.8201], ["Zr", 0.7646, 0.2138, 0.7621], ["O", 0.8195, 0.5363, 0.3646], ["O", 0.7972, 0.565, 0.2439], ["O", 0.2919, 0.1723, 0.69], ["Zr", 0.4263, 0.3115, 0.5417], ["O", 0.7912, 0.3607, 0.8087], ["N", 0.9739, 0.3142, 0.7566], ["O", 0.9474, 0.205, 0.3298], ["O", 0.0339, 0.7811, 0.3559], ["O", 0.2331, 0.0309, 0.3607], ["O", 0.4411, 0.5121, 0.6627], ["O", 0.4286, 0.9863, 0.4823], ["Zr", 0.5617, 0.7034, 0.5215], ["O", 0.5384, 0.763, 0.8633], ["O", 0.6805, 0.2451, 0.6948], ["O", 0.2265, 0.4737, 0.7059], ["O", 0.5858, 0.3712, 0.4891], ["O", 0.0873, 0.2576, 0.6464], ["O", 0.8713, 0.3404, 0.2524], ["O", 0.1471, 0.871, 0.7191], ["O", 0.8404, 0.8945, 0.3865], ["O", 0.5032, 0.2086, 0.5849], ["O", 0.0385, 0.0308, 0.7142], ["Zr", 0.2686, 0.4087, 0.6221], ["Zr", 0.5342, 0.8835, 0.336], ["O", 0.6993, 0.9934, 0.718], ["O", 0.789, 0.3978, 0.5565], ["Zr", 0.3398, 0.8716, 0.7168], ["O", 0.7897, 0.8845, 0.7928], ["O", 0.9877, 0.5818, 0.8892], ["O", 0.924, 0.3538, 0.6444], ["O", 0.2726, 0.386, 0.5389], ["Zr", 0.648, 0.604, 0.6491], ["O", 0.698, 0.0681, 0.3714], ["O", 0.6227, 0.7388, 0.7029], ["Zr", 0.9841, 0.4681, 0.8308], ["Zr", 0.2882, 0.7553, 0.6012], ["N", 0.0451, 0.9062, 0.603], ["O", 0.9976, 0.3251, 0.5378], ["Zr", 0.1015, 0.8209, 0.5353], ["O", 0.012, 0.1109, 0.563], ["O", 0.6981, 0.0872, 0.6011], ["O", 0.0934, 0.6647, 0.2751], ["O", 0.64, 0.6294, 0.4737], ["O", 0.2927, 0.9243, 0.5663], ["Zr", 0.7797, 0.1741, 0.2981], ["Zr", 0.1908, 0.5085, 0.5088], ["O", 0.0916, 0.5912, 0.7737], ["Zr", 0.4799, 0.173, 0.6776], ["O", 0.6464, 0.9883, 0.2745], ["Zr", 0.3916, 0.5319, 0.4046], ["Zr", 0.9955, 0.6192, 0.4094], ["Zr", 0.2316, 0.8639, 0.3381], ["O", 0.2908, 0.1913, 0.4841], ["O", 0.0337, 0.4705, 0.45], ["O", 0.4958, 0.2042, 0.4038], ["Zr", 0.3198, 0.2134, 0.4025], ["O", 0.288, 0.2394, 0.6019], ["Zr", 0.0286, 0.9389, 0.4041], ["O", 0.2384, 0.5561, 0.5889], ["O", 0.6708, 0.7668, 0.5972], ["O", 0.2512, 0.5305, 0.2426], ["O", 0.4854, 0.8409, 0.565], ["Zr", 0.0523, 0.4878, 0.7064], ["O", 0.4404, 0.6801, 0.3491], ["Zr", 0.1609, 0.3444, 0.789], ["Zr", 0.8353, 0.9079, 0.7187], ["O", 0.6022, 0.4066, 0.665], ["Zr", 0.8742, 0.902, 0.562], ["Zr", 0.7861, 0.9848, 0.4375], ["O", 0.4361, 0.7942, 0.7637], ["N", 0.4494, 0.9806, 0.6497], ["N", 0.191, 0.1852, 0.8076], ["O", 0.8861, 0.749, 0.5267], ["O", 0.213, 0.711, 0.3895], ["O", 0.0248, 0.4875, 0.3464], ["O", 0.8515, 0.9954, 0.6373], ["O", 0.7494, 0.2969, 0.4197], ["Zr", 0.6222, 0.8926, 0.8044], ["Zr", 0.2344, 0.5985, 0.3094], ["O", 0.9191, 0.1916, 0.45], ["Zr", 0.0133, 0.7457, 0.6601], ["O", 0.5703, 0.8832, 0.4299], ["O", 0.1121, 0.3992, 0.8521], ["O", 0.8416, 0.7453, 0.6886], ["Zr", 0.6482, 0.4094, 0.4099], ["Zr", 0.3602, 0.8021, 0.4504], ["O", 0.1814, 0.7005, 0.6732], ["O", 0.6823, 0.2954, 0.3186], ["O", 0.2135, 0.706, 0.5089], ["Zr", 0.7407, 0.5522, 0.5277], ["O", 0.7973, 0.593, 0.6079], ["O", 0.3699, 0.5177, 0.7931], ["Zr", 0.4204, 0.6279, 0.7221], ["N", 0.1141, 0.1532, 0.4053], ["O", 0.0682, 0.6832, 0.589], ["O", 0.7266, 0.8948, 0.5095], ["O", 0.8423, 0.5272, 0.4653], ["O", 0.5504, 0.5159, 0.5661], ["Zr", 0.0478, 0.3269, 0.3878], ["O", 0.232, 0.4453, 0.3518], ["O", 0.9112, 0.5474, 0.6883], ["N", 0.3868, 0.6378, 0.4739], ["N", 0.4681, 0.4128, 0.3894], ["Zr", 0.846, 0.3356, 0.4905], ["Zr", 0.8806, 0.4933, 0.2912], ["O", 0.4178, 0.7481, 0.6623], ["Zr", 0.6138, 0.9081, 0.6443], ["Zr", 0.5129, 0.0431, 0.5591], ["O", 0.2043, 0.3865, 0.4477], ["O", 0.0776, 0.8102, 0.453], ["H", 0.6167, 0.2834, 0.2919], ["H", 0.7794, 0.6365, 0.2356], ["H", 0.2188, 0.4488, 0.2225], ["H", 0.118, 0.6927, 0.2388], ["H", 0.9619, 0.6409, 0.9059], ["H", 0.4042, 0.5663, 0.8261], ["H", 0.2104, 0.1879, 0.847], ["H", 0.5309, 0.7503, 0.9007]]}, "definitions": "The barrier for holes is the channel's valence edge less the insulator's, and that for electrons is the insulator's conduction edge less the channel's. By our own rule, the glass's valence edge passes over one filled level for every 20 anions, which in oxides usually puts it 0.2 to 0.7 eV under the highest, and with nitrogen can put it further. Its conduction edge passes over up to as many empty levels that are spread over fewer than ten atoms.", "run_times": ["r²SCAN and HSE06 on the channel in our DFT code, 2 runs (3 to 12 atoms): 24 to 45 s each on 16 vCPUs (AMD EPYC, Intel Xeon).", "melt, quench and vibrations of the glass with PET-MAD, 6 runs (99 atoms): 1,173 to 2,043 s each on 4 vCPUs (AMD EPYC, Intel Xeon).", "r²SCAN relaxation of the glass in our DFT code, 6 runs (99 atoms): 108 to 392 s each on 16 vCPUs (AMD EPYC).", "levels of the glass in our DFT code, once with HSE06 and twice with dielectric-dependent PBE0, 6 runs (99 atoms): 217 to 528 s each on 16 vCPUs (AMD EPYC, Intel Xeon).", "melt and quench of the film with PET-MAD, 16 runs (131 atoms): 1,052 to 2,752 s each on 4 vCPUs (AMD EPYC, Intel Xeon).", "relaxation of the sheet on the film with PET-MAD and D3, 16 runs (167 atoms): 321 to 885 s each on 4 vCPUs (AMD EPYC, Intel Xeon).", "r²SCAN+rVV10 relaxation of the stack in our DFT code, 16 runs (167 atoms): 103 to 234 s each on 16 vCPUs (AMD EPYC, Intel Xeon)."]}